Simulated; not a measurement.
{"formula": "La3Y4", "space_group": "I4/mmm", "property": "magnetic ground state among collinear orders", "method": {"name": "r²SCAN", "program": "dft", "known_error": "On metals with no moment on V to Ni or in an f shell in our tests, it told rightly whether a magnet has a net moment or is an antiferromagnet in 4 of 7, gave moments to 7 of 18 that have no magnetic order, and made weak magnets' moments several times too large. Its competing phases and elements may have used any of our builds. Put on one zero, their energies agreed within 0.13 meV per atom in nine of ten, but about one magnetic run in fifty ended in another state."}, "notes": ["The moments are spins alone, and a site's is that within a sphere whose radius is about 0.4 of its atom's shortest bond.", "A label such as La2 counts that element's sites, in the structure's order.", "r²SCAN can give a metal moments that are too large, or that the real one lacks, and can choose the wrong order."], "caution": "Some of these results are doubtful; see the notes after them.", "structure": {"cell": {"a": 3.735, "c": 35.825}, "sites": [["La", "2a", 0, 0, 0], ["La", "4e", 0, 0, 0.2864], ["Y", "4e", 0, 0, 0.1391], ["Y", "4e", 0, 0, 0.4301]], "relaxed_in": "r²SCAN", "starting_structure": "a calculated one from the Alexandria database"}, "values": {"magnetic_order": "antiferromagnetic", "kind_of_order_is_decided_in_this_method": true, "net_moment_μB_per_formula_unit": 0.0, "site_moments_μB": {"La2": [0.08, -0.08], "Y1": [0.59, -0.59], "Y2": [0.17, -0.17]}, "list_of_orders": [{"order": "the ground state's order (spins opposed in all of the Y1–Y2 pairs at 3.62 Å, none of the Y1–Y1 pairs at 3.72 Å, none of the Y2–Y2 pairs at 3.72 Å and none of the Y1–Y1 pairs at 8.35 Å)", "energy_meV_per_magnetic_atom": -77}, {"order": "spins opposed in half of the Y1–Y1 pairs at 3.72 Å and half at 8.35 Å (0.3 μB on only half of the Y)", "energy_meV_per_magnetic_atom": -69}, {"order": "parallel spins (0.3 μB on only half of the Y)", "energy_meV_per_magnetic_atom": -39}, {"order": "parallel spins (0.2 μB on La and 0.5 μB on only half of the Y)", "energy_meV_per_magnetic_atom": 0}]}, "ground_state": {"method": "r²SCAN", "program": "dft", "energy_above_hull_meV_per_atom": 26}, "notes_on_the_results": {"notes": ["By their coarse meshes of k-points, the list's energies can be several meV off.", "Spins are parallel out to 9.90 Å, and opposed in all of the Y1–Y1 pairs at 9.96 Å and in none at 10.56 Å. That leaves out the Y atoms with smaller moments. The spins form (001) layers 8.0 to 10.0 Å apart, two up and two down.", "This is the lowest state found from nine collinear starts. The list's distances and energies, per magnetic atom, are from rougher runs with fewer k-points, on the structure relaxed from parallel spins. With the two compared states relaxed and with the full k-points, this state lies 74 meV per magnetic atom below the state that is the list's zero. The list leaves out further states, from −28 up. The atoms that count as magnetic here are half of the Y."]}}